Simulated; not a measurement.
{"film": "amorphous In–Al oxide (In:Al = 2:1)", "defect": "one added H", "series": "Added H atoms in amorphous In–Al oxide (In:Al = 2:1), from site to site", "method": "Plane-wave PAW DFT in our DFT code, at the one k-point (¼, ¼, ¼) and at the film's own fixed lattice. r²SCAN found the structures, with the middle of a smooth cutoff at 330 eV in the searches and then at 540 eV. HSE06, DD-PBE0 and HISS are single points at those structures, at 510 eV. DD-PBE0 has 1/ε∞ = 0.284 of exact exchange, by the film's calculated ε∞, and HISS is a double range-separated hybrid. An even number of electrons was relaxed without spin, and then tested for a lower magnetic state in r²SCAN, but in the hybrids only at saddles with a narrow gap. \"HSE06, relaxed\" is no single point, but has each structure converged again in HSE06. At each charge DFT relaxed starting structures about the site, and for a full shell that stayed there a learned potential proposed more. The lowest form at the site was taken, which needn't be the lowest in the cell. Where hops were searched, it then settled, step by step, into any lower minimum that it reaches with its electrons kept, either over less than 0.2 eV or, if that minimum is no hop away, by a way no higher than its lowest hop. Values are for the settled form unless they say otherwise. H was searched throughout one sphere, of radius 3.5 Å about an O, so its forms lie at different places. At +1 it's a hydroxyl. At −1 it was searched as H⁻ on metal, and separately as a hydroxyl beside two electrons that metals trap within 4.2 Å of the H, and a level takes the lower of those in each method unless it says otherwise. That second search mostly began by drawing two metals together as the O between them made way, or by making room for a lone pair on any Sn, Sb or Ge. It had no learned potential, hops or settling, so how fast its form arises is unknown, and charge 0 wasn't started from it. A formation energy has the Fermi level at the conduction edge, counts O from ½O₂ and H from ½H₂ at rest, and has Kumagai and Oba's correction for a charge's images. A level (q/q′) is the Fermi level at which those charges tie. Levels are counted from the same method's conduction edge in the perfect cell, with its atoms at rest, so a negative one is in the gap and a positive one in the band. That edge is at Γ, from a 2×2×2 mesh. Electrons that spread over more than a quarter of the atoms are the band's, and give no value. Atoms' shares and charges, lengths and harmonic wavenumbers are r²SCAN's. A free energy adds the ideal gas and three modes for each atom that comes or goes, and no other change in the film's vibrations or edges. To see whether the glass itself had relaxed, each full shell's form was undone, with any missing O put back in the best of up to 25 holes. A form one hop away wasn't, and may include such a gain. It's the end of one of the lowest few hops, and others may end lower. A metal counts as bonded to O and to H within 2.65 and 2.45 Å for In and 2.35 and 2.2 Å for Al. A bond to O is broken or made if it passes that by 0.15 Å on both sides. Coordinates are in Å from the O, the vacant site, the H or the middle of two H.", "film's_making": "The film is modelled by 6 cubic and periodic cells of 150 atoms, with no surface and no hydrogen of their own. They're fully oxidised (In at +3, Al at +3), so no cation dopes them, and they have no carriers. A learned potential cooled each from a melt, at 30 K/ps from 1,900 to 700 K, at no pressure. Its cations began mixed at random, and cells so small can't show whether they would separate. r²SCAN relaxed the cells to zero pressure, though a cube keeps a shear stress, mostly of 1 to 2 GPa, and aged them: it put a vacancy (neutral, and +2) or a proton at each O, or a hydride beside each metal atom, relaxed, undid that and relaxed again, and kept forms that were over 0.04 eV lower with no O–O or metal–metal bond. A wider search can still find lower ones. A sputtered or ALD film isn't made so, and its structure may differ.", "known_errors": "A random sample of defects was repeated, across some tens of amorphous oxides of In or Sn with various other cations. At the same structures, 34 r²SCAN levels differed in VASP by 0.03 eV, and 70 formation energies by 0.05 (root mean squares; 2 and 4% of the gap). From each method's conduction edge, 136 levels lay on average 0.53 eV higher in r²SCAN than in the RPA with G₀W₀'s edge, and 0.38 higher in HSE06 (20 and 14% of G₀W₀'s gap). DD-PBE0's and HISS's differed from the RPA's by 2 and 4% of it (root mean squares), though their gaps are 19 and 23% wider. None of those was a one-electron level, or that of a hydroxyl's own search. At 16 sites in ten oxides with other cations than In, Ga and Zn, about 50% more starts were added to r²SCAN's search for a hydroxyl at −1. Fourteen kept their energy within 0.05 eV. One came out 0.09 eV higher, and one 0.74 lower, which lowers its level by about a third of r²SCAN's gap. The following tests are of the same methods in amorphous In–Ga–Zn oxides. At 34 sites r²SCAN's search was repeated with twice the effort and another seed. Of their 60 forms, 49 kept their energy within 0.05 eV. Seven came out lower, by up to 0.4 eV (about 30% of r²SCAN's gap), and four higher, by up to 0.75. Forms in five compositions were relaxed again in cells eight times as large, in r²SCAN at the lower cutoff and with no new search. Some bare vacancies then gave their electrons to the band, and fell by 0.4 to 1.5 eV (30% of r²SCAN's gap or more), so the small cell can hold forms that a film wouldn't. They were all three neutral ones whose filled level lay within 0.3 eV of the conduction edge, three of 13 from there to 0.7, and seven of nine at +1 within 0.6, but none of 13 deeper forms. With electrons kept at the defect, 39 levels moved by 0.05 eV (root mean square; 4% of that gap), and 81 formation energies by 0.06, but 20 others, in which more than five atoms move over 0.5 Å, by 0.18 (15%). Those tests were made before the hydroxyl was searched at −1. With about twice the starts its energy stayed within 0.05 eV at 17 of 24 sites, fell at six, by up to 0.3 eV (about 25% of r²SCAN's gap), and rose at one, by 0.4. A site then also starts from the whole cell's other minima, which lowered about one in eight, by a median of 0.3 eV and up to 1.2. Others may be missed by as much. In cells eight times as large, 20 forms with two electrons trapped beside one H were relaxed again too. Five of the nine whose filled level lay over r²SCAN's conduction edge or within 0.3 eV of it gave them to the band, but none of 11 deeper ones. With their electrons kept, their levels moved by 0.05 eV (root mean square; 3% of r²SCAN's gap). With the hydroxyl, 13 r²SCAN levels differed in VASP by 0.02 eV (2% of the gap), and 11 lay on average 0.57 eV over the RPA's, HSE06's 0.36 over, DD-PBE0's 0.04 under and HISS's 0.06 over (19, 12, 1 and 2% of G₀W₀'s gap). The correction for images puts its whole charge at the H, which by a model of two point charges lowers its level by about 0.02 eV.", "lab_check": "Nothing that this method gives for defects in this film has been checked against measurements. Against six measured amorphous oxides with Sn or Mg, HSE06's gaps were on average 31% too narrow, and HISS's and DD-PBE0's 12 and 15% off (root mean squares). What follows is of the same method in oxides of In, Ga and Zn alone. We found no measured thermodynamic level or formation energy of this defect in an amorphous film, so those and their trends with composition are unchecked. r²SCAN and HSE06 make H a shallow donor in crystalline ZnO, In₂O₃ and β-Ga₂O₃, as H or muonium is observed to be, while DD-PBE0 and HISS put its (+1/−1) level 0.3 eV under β-Ga₂O₃'s conduction edge. In dense amorphous InGaZnO₄ each method makes the lowest H⁺ stabler than the lowest H⁻ up to the conduction edge, in all eight cells, and in HSE06 no neutral atom was stable at any of 58 sites, as measured carriers and muons imply. A hydroxyl beside two trapped electrons, which was searched after that check, is stabler than the cell's lowest H⁺ at the edge in one of them in DD-PBE0 and HISS, and in none in r²SCAN or HSE06. With no bar set, H⁻'s filled level there (at the 50 or so sites where it stood out from the valence band) was on average 27% shallower in HSE06 than a measured state that grows with H but may be OH's, and 3 to 6% deeper in HISS and DD-PBE0. Five of hydrogen's harmonic wavenumbers in crystalline ZnO and In₂O₃ were 5.3% from measured ones in r²SCAN (root mean square, with the stretches' anharmonicity taken out), which just misses our bar of 5%. HSE06's gap of amorphous InGaZnO₄ is 21% under measured ones, and DD-PBE0's and HISS's are 8 to 9% over.", "cell": {"atoms": "In40 Al20 O90", "side_Å": 12.48, "film's_density_g/cm³": 5.73}, "site": "cell 1, site 114, an O that was chosen at random, apart from its cell's others", "cell's_gap_eV": {"r²SCAN": 1.71, "HSE06": 2.71, "DD-PBE0": 3.73, "HISS": 3.64, "HSE06, relaxed": 2.75}, "calculated_static_permittivity_in_the_correction": 13.7, "charges": [{"charge": "+1", "starting_structures": "57, of which 13 went to another place or bonding", "hydrogen_is": "a hydroxyl", "hydrogen": [{"nearest_O_Å": 0.978, "next_O_Å": 1.91, "between_those_O_Å": 2.87, "nearest_O's_metals": "In at 2.15 Å (5 O), In at 2.22 Å (6 O), In at 2.64 Å (5 O)", "Bader_charge_e": 0.59}], "from_the_chosen_site_Å": 3.32, "film's_change": {"furthest_move": "O by 0.31 Å"}, "atoms_within_3.5_Å_xyz": "H 0.00 0.00 0.00; O -0.29 -0.87 -0.34; O 0.26 1.86 0.36; In -1.14 -0.33 -2.31; In -1.60 -1.91 1.02; O 0.25 1.31 -2.35; In 2.35 1.29 0.78; Al 0.10 2.64 -1.22; In -1.28 2.06 1.82; O 1.83 0.35 2.45; O -2.63 -0.17 1.66; O 2.96 0.63 -1.02; O -0.19 -2.00 2.56; O 0.84 -1.46 -2.81; Al 0.46 -0.50 3.27; O -2.97 -0.73 -1.36; In 0.89 -2.97 -1.41", "H's_wavenumbers_cm⁻¹": [3476, 954, 800], "formation_energy_eV": {"r²SCAN": -0.75, "HSE06": -0.58, "DD-PBE0": -0.16, "HISS": -0.27, "HSE06, relaxed": -0.55}, "of_which_the_images'_correction_in_r²SCAN_eV": 0.11, "to_add_for_a_free_energy_eV": {"for its H, against 0.05 bar of H₂": {"100 °C": 0.44}}}, {"charge": "0", "searched_without": "any start from the hydroxyl beside trapped electrons, which with one electron may be a form too, and the lowest", "starting_structures": "2, of which 2 gave electrons to the conduction band", "no_form": "r²SCAN found none here, and the hybrids weren't tried."}, {"charge": "−1", "searched_as": "H⁻ on metal", "starting_structures": "45, of which 5 went to another place or bonding and 6 gave electrons to the conduction band", "hydrogen_is": "H on metal", "hydrogen": [{"nearest_O_Å": 2.56, "its_metals": "In at 1.78 Å (5 O), In at 2.15 Å (5 O)", "Bader_charge_e": -0.45}], "from_the_chosen_site_Å": 2.91, "film's_change": {"furthest_move": "O by 1.17 Å", "move_over_0.5_Å": "1 O", "bonds_broken": "1 In–O", "bonds_made": "1 In–O and 1 Al–O"}, "atoms_within_3.5_Å_xyz": "H 0.00 0.00 0.00; In -1.51 -0.88 0.34; In 2.12 0.17 0.31; O 1.79 -0.94 -1.57; O 1.17 1.99 1.13; O 1.38 -0.72 2.09; O -0.15 1.41 -2.25; In 0.28 2.69 -0.65; In -0.15 1.25 2.54; O -1.86 0.17 2.17; O -1.36 -2.22 -1.26; Al 1.29 0.40 -2.63; O -1.66 2.49 0.14; O 2.30 1.56 -1.33; O -2.87 0.22 -1.10; O -1.28 -2.58 1.78; In 0.86 -2.73 1.82; O 1.13 -3.23 -0.19", "H's_wavenumbers_cm⁻¹": [1649, 744, 662], "highest_filled_Kohn–Sham_level_with_over_8%_on_H,_where_near_or_over_the_valence_edge_eV": {"r²SCAN": -1.3, "HSE06": -2.12, "DD-PBE0": -3.11, "HISS": -2.94, "HSE06, relaxed": -2.17}, "formation_energy_eV": {"r²SCAN": 0.98, "HSE06": 0.87, "DD-PBE0": 0.42, "HISS": 0.51, "HSE06, relaxed": 0.83}, "of_which_the_images'_correction_in_r²SCAN_eV": 0.08, "to_add_for_a_free_energy_eV": {"for its H, against 0.05 bar of H₂": {"100 °C": 0.3, "250 °C": 0.42}}}, {"charge": "−1", "searched_as": "a hydroxyl beside two trapped electrons", "starting_structures": "72, of which 8 went to another place or bonding, 26 gave electrons to the conduction band and 9 trapped their charge elsewhere in the film. The structure given was relaxed from a minimum of another search in this cell", "hydrogen_is": "a hydroxyl", "hydrogen": [{"nearest_O_Å": 1.009, "next_O_Å": 1.59, "between_those_O_Å": 2.58, "nearest_O's_metals": "In at 2.15 Å (5 O), In at 2.23 Å (6 O)", "Bader_charge_e": 0.62}], "trapped_electrons": {"of_the_highest_filled_level": "In with 3 O has 21% (and gains 0.64 e), In with 4 O has 17% (and gains 0.51 e)", "closest_of_those_metals": "In–In at 2.91 Å, against 3.70 in the perfect film"}, "from_the_chosen_site_Å": 3.23, "film's_change": {"furthest_move": "O by 2.85 Å", "move_over_0.5_Å": "3 O and 1 In", "bonds_broken": "5 In–O", "bonds_made": "3 In–O and 2 Al–O"}, "atoms_within_3.5_Å_xyz": "H 0.00 0.00 0.00; O -0.02 -0.96 -0.30; O 0.24 1.55 0.25; In -0.82 -0.62 -2.35; In 2.60 -0.26 0.14; Al 0.26 2.38 -1.26; O 0.45 1.10 -2.44; In -1.31 -2.20 0.91; In -1.05 1.83 1.79; O -2.42 -0.53 1.64; O 2.14 -0.13 2.17; O -2.65 -0.99 -1.39; Al 0.74 -0.81 3.09; O -0.48 0.44 3.25; O 0.09 -2.35 2.47", "H's_wavenumbers_cm⁻¹": [2825, 1142, 1073], "trapped_electrons'_Kohn–Sham_level_eV": {"r²SCAN": -0.83, "HSE06": -1.44, "DD-PBE0": -2.36, "HISS": -2.0, "HSE06, relaxed": -1.46}, "formation_energy_eV": {"r²SCAN": 0.99, "HSE06": 0.84, "DD-PBE0": 0.46, "HISS": 0.78, "HSE06, relaxed": 0.82}, "of_which_the_images'_correction_in_r²SCAN_eV": 0.06, "to_add_for_a_free_energy_eV": {"for its H, against 0.05 bar of H₂": {"100 °C": 0.43}}, "relaxed_at_+1,_in_r²SCAN_at_the_lower_cutoff": {"over_the_form_given_at_+1_eV": 1.4, "film's_furthest_atom_from_its_first_place_Å": 1.76}}], "level_(+1/−1)_from_the_conduction_edge_eV": {"r²SCAN": 0.86, "HSE06": 0.71, "DD-PBE0": 0.29, "HISS": 0.39, "HSE06, relaxed": 0.68}, "that_level_with_each_form_at_−1_eV": {"searched as H⁻ on metal": {"r²SCAN": 0.86, "HSE06": 0.72, "DD-PBE0": 0.29, "HISS": 0.39, "HSE06, relaxed": 0.69}, "searched as a hydroxyl beside two trapped electrons": {"r²SCAN": 0.87, "HSE06": 0.71, "DD-PBE0": 0.31, "HISS": 0.52, "HSE06, relaxed": 0.68}}, "stable_charge_at_the_conduction_edge,_before_any_hop": {"r²SCAN": "+1", "HSE06": "+1", "DD-PBE0": "+1", "HISS": "+1", "HSE06, relaxed": "+1"}, "those_methods_agree_on_it": true, "notes": ["In the second form at −1, a start whose charge was trapped further off, and so doesn't count as this defect's, lay 0.5 eV lower in the search.", "In the second form at −1, the film doesn't go back once the defect is undone, but in r²SCAN stays 0.06 eV over where it began."], "note_on_the_runs": "A run of rough relaxations has up to four, with the time of all and the steps of the longest.", "run_times": ["rough r²SCAN relaxations of a search, in our DFT code, 53 runs (150 to 151 atoms): 61 to 1,284 s each on 4 vCPUs (AMD EPYC, AMD EPYC 9755, Intel Xeon).", "relaxations with a learned potential, and not DFT, 2 runs (151 atoms): 7 to 8 s each on one shared H100.", "r²SCAN relaxation and single point, in our DFT code, 5 runs (150 to 151 atoms): 108 to 536 s each on 8 vCPUs (AMD EPYC, Intel Xeon).", "single points in HSE06, DD-PBE0, HISS, with the search for lower states, in our DFT code, 4 runs (150 to 151 atoms): 33 to 65 s each on one H100.", "HSE06 relaxation and single point, in our DFT code, 4 runs (150 to 151 atoms): 20 to 25 s each on one H100.", "r²SCAN force constants by finite differences, in our DFT code, 3 runs (151 atoms): 233 to 447 s each on 8 vCPUs (AMD EPYC, AMD EPYC 9755, Intel Xeon).", "the molecule H₂ in each method, in our DFT code (2 atoms): 43 s on one H200.", "single points in r²SCAN, HSE06, DD-PBE0, HISS, with the search for lower states, in our DFT code (150 atoms): 128 s on one H100.", "single points in HSE06, with the search for lower states, in our DFT code (150 atoms): 31 s on one H100."]}